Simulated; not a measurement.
{"formula": "Rb2TiF8", "space_group": "C2/m", "property": "refractive index and optical absorption", "method": {"name": "r²SCAN by independent particles, moved to HSE06's gap, without excitons, local fields, phonons or spin–orbit coupling", "program": "dft", "known_error": "In our tests on 54 crystals with direct gaps over 1.2 eV, it missed the refractive index measured below the gap by 3% on average, while Abbe numbers were about a quarter too high, and absorption near the edge was often only half the measured."}, "notes": ["The onsets share the error of HSE06's gap. We have no test on such crystals, and in our tests on other compounds of early transition metals HSE06 was usually wider than the measured gap, mostly an edge of absorption, by 0.4 to 1.0 eV.", "Coordinates of k are in the reciprocal axes of the conventional cell.", "The remaining notes are on the crystal's structure and ground state.", "The gap of a halide in r²SCAN is typically 25 to 35% too narrow, by our tests."], "caution": "Some of these results are doubtful; see the notes after them.", "structure": {"cell": {"a": 10.697, "b": 5.847, "c": 7.136, "beta": 117.84}, "sites": [["Rb", "4i", 0.2464, 0, 0.7347], ["Ti", "2a", 0, 0, 0], ["F", "4i", 0.1523, 0, 0.2788], ["F", "4i", 0.4785, 0, 0.3902], ["F", "8j", 0.0899, 0.225, 0.9213]], "relaxed_in": "r²SCAN", "starting_structure": "a calculated one from the Alexandria database"}, "values": {"refractive_index_at_long_wavelengths": 1.45, "electronic_permittivity": 2.09, "refractive_index_at_589_nm": 1.46, "refractive_index_at_589_nm_by_polarisation": {"at 14° from a": 1.42, "along b": 1.44, "at 14° from c": 1.5}, "birefringence_at_long_wavelengths": 0.075, "birefringence_at_589_nm": 0.08, "abbe_number": 56, "onset_of_direct_absorption_at_1_per_μm_eV": 5.53, "onset_above_band_gap_eV": 0.04, "onset_of_direct_absorption_at_10_per_μm_eV": 5.7, "direct_absorption_at_589_nm_per_μm": 0, "efficiency_of_an_ideal_solar_cell_0.5_μm_thick_by_direct_absorption_percent": 0.0}, "ground_state": {"method": "r²SCAN", "program": "dft", "energy_above_hull_meV_per_atom": 41, "magnetic_order": "none"}, "notes_on_the_results": {"notes": ["Every transition is moved up by 2.09 eV, which makes the least direct gap 5.52 eV, as in HSE06. The band gap in HSE06 is 5.49 eV, and without phonons nothing is absorbed between the two.", "The transition across r²SCAN's least direct gap, at the zone-boundary point k = (1, 0, −0.5), is forbidden or nearly so: its Kane energy 2|p|²/m is under 0.01 eV. The first transition at that point whose mean Kane energy is 1 eV or more lies 2.82 eV higher.", "Some polarisation reaches 1 per μm at 5.52 eV, but from 6.40 to 6.74 eV none does, and only at 7.71 eV do they all. The first polarisation lies along b and the last along b, 0° apart. In between, the strongest absorption falls back to 0.00 per μm, at 6.53 eV.", "Up to 13 eV, the mean ε₂, smoothed by 0.1 eV, has 7 peaks, of which the lowest in energy and the most prominent are 0.67 at 6.1 eV, 4.7 at 8.3 eV, 2.9 at 10.9 eV and 3.5 at 12.5 eV.", "A weaker band lies below the main absorption, and the onset at 1 per μm may be either's."]}, "run_times": {"this_property": ["HSE06 single point with band energies (11 atoms, 30 k-points, bands at 5 k-points): 11 s on 16 vCPUs (Intel Xeon).", "r²SCAN single point with independent-particle optics (11 atoms, 100 k-points, 88 bands, k·p interpolation between the k-points): 47 s on 4 vCPUs (Intel Xeon).", "r²SCAN single point with independent-particle optics (11 atoms, 100 k-points, 1 k-point for the optics, 25 empty bands): 19 s on 4 vCPUs (Intel Xeon).", "Together these used 7.3 vCPU-minutes."]}}